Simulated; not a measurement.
{"formula": "Na2Li2ZrSe4", "space_group": "C2/m", "property": "band gap", "method": {"name": "HSE06, without phonons or spin–orbit coupling, but for the values that name the coupling", "program": "dft", "known_error": "In our tests on 150 semiconductors to which it gave 1 to 4 eV, HSE06 missed the measured gap by 0.3 eV on average, and was up to about 1 eV too narrow in ionic ones."}, "notes": ["HSE06's band edges were sought on its k-mesh, at points where the ground state's bands lie at or near their edges, and where its own levels pointed to a narrower gap. So a place that symmetry doesn't fix is usually taken from those bands, and is only rough.", "In our tests on 16 gaps under 4 eV, HSE06 with the coupling was 0.2 eV narrower than measured on average, and it can be 1 eV narrower in an ionic crystal.", "Coordinates of k are in the reciprocal axes of the conventional cell."], "structure": {"cell": {"a": 14.972, "b": 3.97, "c": 7.595, "beta": 117.06}, "sites": [["Na", "4i", 0.1509, 0, 0.5373], ["Li", "4i", 0.3208, 0, 0.0236], ["Zr", "2a", 0, 0, 0], ["Se", "4i", 0.2048, 0, 0.1921], ["Se", "4i", 0.4985, 0, 0.7517]], "relaxed_in": "r²SCAN", "starting_structure": "a calculated one from the Alexandria database"}, "values": {"band_gap_eV": 1.63, "gap_type": "indirect, but nearly direct", "valence_top_at": "near k = (0, 0.12, 0)", "conduction_bottom_at": "Γ", "least_direct_gap_eV": 1.66, "least_direct_gap_at": "Γ", "band_gap_with_spin_orbit_eV": 1.54}, "ground_state": {"method": "r²SCAN", "program": "dft", "energy_above_hull_meV_per_atom": 56, "band_gap_eV": 1.2, "magnetic_order": "none"}, "notes_on_the_results": {"notes": ["At their nearest, the two edges' k-points lie 0.19 Å⁻¹ apart.", "The gap with spin–orbit coupling is HSE06's, less the 0.09 eV that the coupling takes from the gap in r²SCAN on this structure."]}, "run_times": {"this_property": ["HSE06 single point with band energies (9 atoms, 80 k-points, bands at 3 k-points): 37 s on 16 vCPUs (Intel Xeon).", "r²SCAN+SOC single point with band energies (9 atoms, 48 k-points, with a search for the band edges over many further k-points): 19 s on 16 vCPUs (Intel Xeon).", "Together these used 15 vCPU-minutes.", "Of these, the runs added for a study of the band edges with spin–orbit coupling (methods run: r²SCAN+SOC) used 5.1 vCPU-minutes.", "A calculation may also rest on runs that weren't added for it."]}}